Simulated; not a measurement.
{"formula": "Na2Lu(CO3)2F", "space_group": "C2/c", "property": "effective masses", "method": {"name": "r²SCAN without spin–orbit coupling or phonons, as the bare bands' conductivity masses, averaged over each edge's carriers at 300 K", "program": "The DFT code and BoltzTraP2 26.3.1"}, "notes": ["A carrier's mass is the harmonic mean over directions.", "The distance to the next band is the least at one k-point, among the states within 0.1 eV of the edge.", "A density-of-states mass gives the effective density of states at 300 K, and can lie under the conductivity mass where a band isn't parabolic.", "r²SCAN puts lutetium's filled 4f level too high, so it may form the valence top here or mix into it, where a real crystal's doesn't.", "Values are capped at 50 mₑ. A heavier mass is only rough, and the interpolation's noise can make it far too light.", "Coordinates of k are in the reciprocal axes of the conventional cell.", "The remaining notes are on the crystal's structure and ground state.", "The gap in r²SCAN is typically 20 to 30% too narrow, by our tests."], "caution": "Some of these results are doubtful; see the notes after them.", "values": {"electron_mass_mₑ": 3.5, "electron_masses_by_direction_mₑ": {"along b": 2.1, "along c": 2.8, "normal to the bc plane": 48}, "electron_density_of_states_mass_mₑ": 5.0, "effective_density_of_conduction_states_at_300_K_per_cm3": 2.8e+20, "conduction_bottom_at": "zone-boundary point k = (0.5, 0.5, 0)", "distance_to_the_next_conduction_band_eV": 0.01, "hole_mass_mₑ": "over 50", "hole_masses_by_direction_mₑ": {"along b": 24, "at 20° from a": "over 50", "at 20° from the normal to the ab plane": "over 50"}, "hole_density_of_states_mass_mₑ": 22, "effective_density_of_valence_states_at_300_K_per_cm3": 2.6e+21, "valence_top_at": "zone-boundary point k = (0.5, 0.5, −0.5)", "distance_to_the_next_valence_band_eV": 0.0}, "structure": {"cell": {"a": 17.279, "b": 6.033, "c": 11.196, "beta": 92.83}, "sites": [["Na", "8f", 0.1111, 0.0928, 0.3793], ["Na", "8f", 0.2557, 0.0938, 0.1367], ["Lu", "8f", 0.06, 0.3418, 0.6276], ["C", "8f", 0.0604, 0.2055, 0.1151], ["C", "8f", 0.2077, 0.4176, 0.5819], ["O", "8f", 0.0048, 0.3204, 0.0627], ["O", "8f", 0.075, 0.0096, 0.0824], ["O", "8f", 0.0993, 0.3035, 0.2], ["O", "8f", 0.1529, 0.419, 0.497], ["O", "8f", 0.1932, 0.304, 0.6766], ["O", "8f", 0.2309, 0.0274, 0.9282], ["F", "8f", 0.0586, 0.2523, 0.8185]], "relaxed_in": "r²SCAN", "starting_structure": "a measured one from the Crystallography Open Database"}, "ground_state": {"method": "r²SCAN", "program": "dft", "energy_above_hull_meV_per_atom": 16, "magnetic_order": "none"}, "notes_on_the_results": {"notes": ["The valence band comes within 0.02 eV of its top at the zone-boundary point k = (0.5, 0.5, 0) too.", "Holes, whose edge lies at the zone-boundary point k = (0.5, 0.5, −0.5): 24.2 mₑ along b, 81 at 20° from a and 210 at 20° from the normal to the ab plane, with a harmonic mean of 51. Their band comes within 0.02 eV of that edge at the zone-boundary point k = (0.5, 0.5, 0), where the gap counts as direct. Their density-of-states mass, with all bands and valleys, is 22.1 mₑ. At the edge's own wavevector, the next band lies 0.02 eV lower. Among the states within 0.1 eV of the edge, that vertical distance falls to zero.", "HSE06 puts the conduction bottom at Γ, so the electrons' masses may differ from these."], "on_the_method": {"known_error": "We have no test on bands as narrow as its electrons' and holes', whose masses depend strongly on the functional, and whose real carriers often hop as small polarons."}}, "run_times": {"this_property": ["r²SCAN single point with band energies, 7 runs (48 atoms, 16 k-points): from 11 s (bands at 1 k-point) to 3.2 min (bands at 207 k-points) on 16 vCPUs, summing to 10 min.", "BoltzTraP2, band interpolation and Boltzmann transport (48 atoms, 9 bands, 431 irreducible k-points): 13 s on 4 vCPUs (Intel Xeon).", "Together these used 2.7 vCPU-hours."]}}